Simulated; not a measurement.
{"formula": "Hf2FeNi9", "space_group": "P4/mmm", "property": "plasma frequency and Fermi velocity", "method": {"name": "r²SCAN", "program": "The DFT code and BoltzTraP2 26.3.1", "known_error": "In our tests on 28 metals, its plasma frequencies missed the measured ones by 13% in the median and were mostly too high, most of all in the magnets Fe and FeSn, at 1.7 and 2.6 times the measured."}, "notes": ["BoltzTraP2 interpolated the bands from 355 irreducible k-points. The sums over the Fermi surface are at 300 K, without spin–orbit coupling. The plasma frequency is Drude's, unscreened. All electrons are taken to have one mean free path λ, which isn't calculated. Correlations that make electrons heavier are left out.", "These are the figures of the magnetic order that is given, and can change much with that order.", "The remaining notes are on the crystal's structure and ground state.", "r²SCAN puts the magnetic metals Cr, Fe and Co too low in energy beside many of their compounds, so one that has been made can seem unstable, most of all where that element is among its competing phases.", "r²SCAN can give a metal moments that are too large, or that the real one lacks, and can choose the wrong order."], "caution": "The crystal's structure or ground state is in some doubt; see the notes after the results.", "structure": {"cell": {"a": 3.648, "c": 10.847}, "sites": [["Hf", "2g", 0, 0, 0.3266], ["Fe", "1a", 0, 0, 0], ["Ni", "1c", 0.5, 0.5, 0], ["Ni", "2e", 0, 0.5, 0.5], ["Ni", "2h", 0.5, 0.5, 0.3287], ["Ni", "4i", 0, 0.5, 0.1537]], "relaxed_in": "r²SCAN", "starting_structure": "a calculated one from the Alexandria database"}, "values": {"plasma_frequency_eV": 2.49, "rms_fermi_velocity_1e5_m_per_s": 3.09, "resistivity_times_mean_free_path_1e-16_ohm_m2": 34.9, "lowest_plasma_frequency_eV": 2.24, "highest_plasma_frequency_eV": 2.61, "resistivity_times_mean_free_path_along_best_axis_1e-16_ohm_m2": 29.7, "resistivity_times_mean_free_path_along_worst_axis_1e-16_ohm_m2": 53.4, "spin_polarisation_of_current_percent": 17}, "ground_state": {"method": "r²SCAN", "program": "dft", "energy_above_hull_meV_per_atom": 40, "magnetic_order": "ferromagnetic", "kind_of_order_is_decided_in_this_method": false}, "notes_on_the_results": {"notes": ["The plasma frequency is 2.61 eV in the ab plane and 2.24 along c, with a root mean square of 2.49.", "The resistivity times λ is 29.7 × 10⁻¹⁶ Ω m² in the ab plane and 53.4 along c, with a harmonic mean of 34.9.", "The mean plasma frequency is 1.91 eV for the majority spin and 1.60 eV for the minority spin, which add in squares. In these sums the two spins have 0.04 and 0.26 states per eV and atom, with root-mean-square velocities of 6.15 and 2.15 × 10⁵ m/s. With one relaxation time, the current's spin polarisation is 17%, in favour of the majority spin.", "The remaining notes are on the crystal's structure and ground state.", "The magnetic order is undecided, since the lowest states are too close to rank with confidence."]}, "run_times": {"this_property": ["r²SCAN single point with band energies, 5 runs (12 atoms, 784 k-points, spin-polarised): from 26 s (bands at 60 k-points) to 59 s (bands at 355 k-points) on 16 vCPUs (AMD EPYC), summing to 3.5 min.", "BoltzTraP2, band interpolation and Boltzmann transport, 3 runs (12 atoms, 15 bands): from 9 s (60 irreducible k-points) to 11 s (355 irreducible k-points) on 4 vCPUs (AMD EPYC), summing to 31 s.", "Together these used 58 vCPU-minutes."]}}